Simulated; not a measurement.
{"material": "amorphous Tb₀.₇P₀.₃O₁.₁N₀.₄₇ on GaN", "family": "amorphous insulators on GaN and silicon carbide", "design": {"channel": "GaN", "host": "Tb", "guest": "P", "share": 0.3, "nitrogen": 0.3}, "what": "one periodic stack of amorphous Tb₀.₇P₀.₃O₁.₁N₀.₄₇ and GaN(0001), with two interfaces", "formula": "Ga120Tb30H18N143O52P13", "method": "Quenched from the melt with the learned potential PET-MAD, and partly relaxed in r²SCAN (our DFT code) with the channel's inner planes held. The barriers use this stack's line-up, HSE06 edges for the channel, and dielectric-dependent PBE0 edges for the vibrating glass. The channel is two mirrored halves, whose backs are capped with hydrogen and face each other across a gap.", "check_against_measurements": {"summary": "Barriers for holes were compared with 18 photoemission values from three groups, mostly of simple oxides on GaN. A change of insulator within one group's values was 0.63 eV off, against 1.03 eV for predicting no change, but among the metal oxides alone it was hardly better than predicting no change. Barriers for electrons failed the same check (1.6 eV off, no better than no change), and oxynitrides, the interface's own dipole and the other properties are unchecked.", "properties": {"barrier for holes": {"bar": "missed, with an error in a change of 0.63 eV, where 0.5 was allowed and predicting no change gives 1.03", "least_change_taken_as_resolved": "0.65 eV"}}, "failed": {"barrier for electrons": "an error in a change of 1.63 eV, against a bar of 0.50 and 1.60 for predicting no change"}}, "known_limit": "Against 12 measured cases on GaN and SiC, ten of this method's conduction edges were within about 0.8 eV, as often high as low. MgO's was about 3 eV too low, and that of an oxide of Al and Ti 1.5 eV too high. So a change in the barrier for electrons between insulators was no better than predicting none. Where our DFT code holds a lanthanide's 4f shell in the core, it uses pslibrary's PAW files with an added f projector. That projector was set by agreement with VASP, so a repeat in VASP isn't wholly independent.", "caveats": ["The learned potential treated Tb as Y. DFT has Tb with its 4f shell in the core, so the edges leave out any 4f levels.", "By our own rule, a cell is partly crystallised if its cations' strongest Bragg peak is over half a perfect crystal's. Glassy ones have 0.15 to 0.4 of it, and some lie between.", "The hybrid's gaps of these glasses can miss those of real films by about 2 eV either way. Silica's is 9.9 eV against a measured 8.9 (Afanas'ev and Stesmans, 2000), and MgO's barriers on GaN are 2.3 eV for holes and 0.1 for electrons, against a measured 1.2 and 2.8 (Supardan and colleagues, 2019)."], "quench_ps": 13.8, "partly_crystallised": false, "strongest_bragg_peak_of_the_cations": 0.169, "barriers_ev": {"electrons": 1.555, "holes": 0.073}, "r2scan_gap_at_one_k_point_ev": 1.655, "largest_force_left_ev_angstrom": 0.663, "structure_from_learned_potential": {"lattice_angstrom": [[9.567, 5.524, 0.0], [-9.567, 5.524, 0.0], [0.0, 0.0, 46.274]], "sites_fractional": [["Ga", 0.0048, 0.5067, 0.6127], ["Ga", 0.175, 0.8386, 0.6117], ["Ga", 0.9963, 0.9935, 0.5946], ["Ga", 0.1615, 0.3356, 0.6061], ["Ga", 0.3406, 0.6606, 0.6046], ["Ga", 0.3261, 0.1689, 0.6093], ["Ga", 0.5014, 0.4969, 0.6038], ["Ga", 0.6636, 0.8355, 0.6071], ["Ga", 0.4968, 0.0018, 0.6074], ["Ga", 0.6676, 0.329, 0.603], ["Ga", 0.8274, 0.6597, 0.6058], ["Ga", 0.8399, 0.1714, 0.6113], ["N", 0.1724, 0.6704, 0.5947], ["N", 0.3312, 0.0041, 0.5935], ["N", 0.1607, 0.167, 0.5913], ["N", 0.3328, 0.4907, 0.5909], ["N", 0.5005, 0.8365, 0.5925], ["N", 0.4975, 0.3282, 0.5919], ["N", 0.6648, 0.6691, 0.5924], ["N", 0.8307, 0.0, 0.5924], ["N", 0.6701, 0.1625, 0.5935], ["N", 0.8368, 0.499, 0.5925], ["N", 0.0003, 0.8262, 0.5936], ["N", 0.997, 0.3387, 0.5936], ["Ga", 0.1663, 0.6665, 0.5519], ["Ga", 0.3327, 0.0002, 0.5514], ["Ga", 0.1697, 0.1703, 0.549], ["Ga", 0.3329, 0.4987, 0.5493], ["Ga", 0.4996, 0.8342, 0.5504], ["Ga", 0.4991, 0.3318, 0.5499], ["Ga", 0.6665, 0.6675, 0.55], ["Ga", 0.8296, 0.0009, 0.5495], ["Ga", 0.6673, 0.1651, 0.5508], ["Ga", 0.8354, 0.4994, 0.5505], ["Ga", 0.001, 0.8289, 0.5495], ["Ga", 0.9986, 0.3346, 0.5515], ["N", 0.0, 0.5, 0.5364], ["N", 0.1667, 0.8333, 0.5364], ["N", 0.0, 0.0, 0.5364], ["N", 0.1667, 0.3333, 0.5364], ["N", 0.3333, 0.6667, 0.5364], ["N", 0.3333, 0.1667, 0.5364], ["N", 0.5, 0.5, 0.5364], ["N", 0.6667, 0.8333, 0.5364], ["N", 0.5, 0.0, 0.5364], ["N", 0.6667, 0.3333, 0.5364], ["N", 0.8333, 0.6667, 0.5364], ["N", 0.8333, 0.1667, 0.5364], ["Ga", 0.0, 0.5, 0.4941], ["Ga", 0.1667, 0.8333, 0.4941], ["Ga", 0.0, 0.0, 0.4941], ["Ga", 0.1667, 0.3333, 0.4941], ["Ga", 0.3333, 0.6667, 0.4941], ["Ga", 0.3333, 0.1667, 0.4941], ["Ga", 0.5, 0.5, 0.4941], ["Ga", 0.6667, 0.8333, 0.4941], ["Ga", 0.5, 0.0, 0.4941], ["Ga", 0.6667, 0.3333, 0.4941], ["Ga", 0.8333, 0.6667, 0.4941], ["Ga", 0.8333, 0.1667, 0.4941], ["N", 0.1667, 0.6667, 0.4802], ["N", 0.3333, 1.0, 0.4802], ["N", 0.1667, 0.1667, 0.4802], ["N", 0.3333, 0.5, 0.4802], ["N", 0.5, 0.8333, 0.4802], ["N", 0.5, 0.3333, 0.4802], ["N", 0.6667, 0.6667, 0.4802], ["N", 0.8333, 1.0, 0.4802], ["N", 0.6667, 0.1667, 0.4802], ["N", 0.8333, 0.5, 0.4802], ["N", 0.0, 0.8333, 0.4802], ["N", 1.0, 0.3333, 0.4802], ["Ga", 0.1667, 0.6667, 0.438], ["Ga", 0.3333, 1.0, 0.438], ["Ga", 0.1667, 0.1667, 0.438], ["Ga", 0.3333, 0.5, 0.438], ["Ga", 0.5, 0.8333, 0.438], ["Ga", 0.5, 0.3333, 0.438], ["Ga", 0.6667, 0.6667, 0.438], ["Ga", 0.8333, 1.0, 0.438], ["Ga", 0.6667, 0.1667, 0.438], ["Ga", 0.8333, 0.5, 0.438], ["Ga", 0.0, 0.8333, 0.438], ["Ga", 1.0, 0.3333, 0.438], ["N", 0.0, 0.5, 0.4241], ["N", 0.1667, 0.8333, 0.4241], ["N", 0.0, 0.0, 0.4241], ["N", 0.1667, 0.3333, 0.4241], ["N", 0.3333, 0.6667, 0.4241], ["N", 0.3333, 0.1667, 0.4241], ["N", 0.5, 0.5, 0.4241], ["N", 0.6667, 0.8333, 0.4241], ["N", 0.5, 0.0, 0.4241], ["N", 0.6667, 0.3333, 0.4241], ["N", 0.8333, 0.6667, 0.4241], ["N", 0.8333, 0.1667, 0.4241], ["Ga", 0.0, 0.5, 0.3818], ["Ga", 0.1667, 0.8333, 0.3818], ["Ga", 0.0, 0.0, 0.3818], ["Ga", 0.1667, 0.3333, 0.3818], ["Ga", 0.3333, 0.6667, 0.3818], ["Ga", 0.3333, 0.1667, 0.3818], ["Ga", 0.5, 0.5, 0.3818], ["Ga", 0.6667, 0.8333, 0.3818], ["Ga", 0.5, 0.0, 0.3818], ["Ga", 0.6667, 0.3333, 0.3818], ["Ga", 0.8333, 0.6667, 0.3818], ["Ga", 0.8333, 0.1667, 0.3818], ["N", 0.1667, 0.6667, 0.368], ["N", 0.3333, 1.0, 0.368], ["N", 0.1667, 0.1667, 0.368], ["N", 0.3333, 0.5, 0.368], ["N", 0.5, 0.8333, 0.368], ["N", 0.5, 0.3333, 0.368], ["N", 0.6667, 0.6667, 0.368], ["N", 0.8333, 1.0, 0.368], ["N", 0.6667, 0.1667, 0.368], ["N", 0.8333, 0.5, 0.368], ["N", 0.0, 0.8333, 0.368], ["N", 1.0, 0.3333, 0.368], ["H", 0.3333, 1.0, 0.346], ["H", 0.1667, 0.1667, 0.346], ["H", 0.3333, 0.5, 0.346], ["H", 0.5, 0.8333, 0.346], ["H", 0.6667, 0.6667, 0.346], ["H", 0.6667, 0.1667, 0.346], ["H", 0.8333, 0.5, 0.346], ["H", 0.0, 0.8333, 0.346], ["H", 1.0, 0.3333, 0.346], ["Ga", 0.9975, 0.4972, 0.999], ["Ga", 0.1649, 0.8319, 0.0034], ["Ga", 0.0008, 0.9966, 0.0021], ["Ga", 0.1647, 0.3264, 0.9977], ["Ga", 0.336, 0.6674, 1.0], ["Ga", 0.335, 0.166, 0.999], ["Ga", 0.5001, 0.4976, 0.0052], ["Ga", 0.6616, 0.8274, 0.9982], ["Ga", 0.5007, 0.0015, 0.9975], ["Ga", 0.6706, 0.3343, 0.9995], ["Ga", 0.8351, 0.6674, 0.0025], ["Ga", 0.8304, 0.163, 0.9994], ["N", 0.1669, 0.6632, 0.0132], ["N", 0.3342, 1.0, 0.0135], ["N", 0.1679, 0.1648, 0.0136], ["N", 0.3309, 0.4962, 0.0125], ["N", 0.4992, 0.8351, 0.0136], ["N", 0.5015, 0.3319, 0.0139], ["N", 0.665, 0.6645, 0.0145], ["N", 0.831, 0.9944, 0.0127], ["N", 0.6654, 0.1655, 0.0133], ["N", 0.834, 0.4992, 0.0146], ["N", 0.0008, 0.8333, 0.0166], ["N", 0.0005, 0.3304, 0.0129], ["Ga", 0.1664, 0.6654, 0.056], ["Ga", 0.3346, 0.0006, 0.0559], ["Ga", 0.1673, 0.1669, 0.0559], ["Ga", 0.3316, 0.4993, 0.0562], ["Ga", 0.5003, 0.8346, 0.0556], ["Ga", 0.5005, 0.332, 0.0566], ["Ga", 0.6673, 0.6679, 0.0569], ["Ga", 0.8326, 0.9993, 0.0556], ["Ga", 0.6663, 0.1661, 0.0556], ["Ga", 0.8336, 0.4993, 0.0563], ["Ga", 0.0003, 0.8337, 0.0577], ["Ga", 1.0, 0.3328, 0.0554], ["N", 0.0, 0.5, 0.07], ["N", 0.1667, 0.8333, 0.07], ["N", 0.0, 0.0, 0.07], ["N", 0.1667, 0.3333, 0.07], ["N", 0.3333, 0.6667, 0.07], ["N", 0.3333, 0.1667, 0.07], ["N", 0.5, 0.5, 0.07], ["N", 0.6667, 0.8333, 0.07], ["N", 0.5, 0.0, 0.07], ["N", 0.6667, 0.3333, 0.07], ["N", 0.8333, 0.6667, 0.07], ["N", 0.8333, 0.1667, 0.07], ["Ga", 0.0, 0.5, 0.1123], ["Ga", 0.1667, 0.8333, 0.1123], ["Ga", 0.0, 0.0, 0.1123], ["Ga", 0.1667, 0.3333, 0.1123], ["Ga", 0.3333, 0.6667, 0.1123], ["Ga", 0.3333, 0.1667, 0.1123], ["Ga", 0.5, 0.5, 0.1123], ["Ga", 0.6667, 0.8333, 0.1123], ["Ga", 0.5, 0.0, 0.1123], ["Ga", 0.6667, 0.3333, 0.1123], ["Ga", 0.8333, 0.6667, 0.1123], ["Ga", 0.8333, 0.1667, 0.1123], ["N", 0.1667, 0.6667, 0.1261], ["N", 0.3333, 1.0, 0.1261], ["N", 0.1667, 0.1667, 0.1261], ["N", 0.3333, 0.5, 0.1261], ["N", 0.5, 0.8333, 0.1261], ["N", 0.5, 0.3333, 0.1261], ["N", 0.6667, 0.6667, 0.1261], ["N", 0.8333, 1.0, 0.1261], ["N", 0.6667, 0.1667, 0.1261], ["N", 0.8333, 0.5, 0.1261], ["N", 0.0, 0.8333, 0.1261], ["N", 1.0, 0.3333, 0.1261], ["Ga", 0.1667, 0.6667, 0.1684], ["Ga", 0.3333, 1.0, 0.1684], ["Ga", 0.1667, 0.1667, 0.1684], ["Ga", 0.3333, 0.5, 0.1684], ["Ga", 0.5, 0.8333, 0.1684], ["Ga", 0.5, 0.3333, 0.1684], ["Ga", 0.6667, 0.6667, 0.1684], ["Ga", 0.8333, 1.0, 0.1684], ["Ga", 0.6667, 0.1667, 0.1684], ["Ga", 0.8333, 0.5, 0.1684], ["Ga", 0.0, 0.8333, 0.1684], ["Ga", 1.0, 0.3333, 0.1684], ["N", 0.0, 0.5, 0.1822], ["N", 0.1667, 0.8333, 0.1822], ["N", 0.0, 0.0, 0.1822], ["N", 0.1667, 0.3333, 0.1822], ["N", 0.3333, 0.6667, 0.1822], ["N", 0.3333, 0.1667, 0.1822], ["N", 0.5, 0.5, 0.1822], ["N", 0.6667, 0.8333, 0.1822], ["N", 0.5, 0.0, 0.1822], ["N", 0.6667, 0.3333, 0.1822], ["N", 0.8333, 0.6667, 0.1822], ["N", 0.8333, 0.1667, 0.1822], ["Ga", 0.0, 0.5, 0.2245], ["Ga", 0.1667, 0.8333, 0.2245], ["Ga", 0.0, 0.0, 0.2245], ["Ga", 0.1667, 0.3333, 0.2245], ["Ga", 0.3333, 0.6667, 0.2245], ["Ga", 0.3333, 0.1667, 0.2245], ["Ga", 0.5, 0.5, 0.2245], ["Ga", 0.6667, 0.8333, 0.2245], ["Ga", 0.5, 0.0, 0.2245], ["Ga", 0.6667, 0.3333, 0.2245], ["Ga", 0.8333, 0.6667, 0.2245], ["Ga", 0.8333, 0.1667, 0.2245], ["N", 0.1667, 0.6667, 0.2383], ["N", 0.3333, 1.0, 0.2383], ["N", 0.1667, 0.1667, 0.2383], ["N", 0.3333, 0.5, 0.2383], ["N", 0.5, 0.8333, 0.2383], ["N", 0.5, 0.3333, 0.2383], ["N", 0.6667, 0.6667, 0.2383], ["N", 0.8333, 1.0, 0.2383], ["N", 0.6667, 0.1667, 0.2383], ["N", 0.8333, 0.5, 0.2383], ["N", 0.0, 0.8333, 0.2383], ["N", 1.0, 0.3333, 0.2383], ["H", 0.3333, 1.0, 0.2604], ["H", 0.1667, 0.1667, 0.2604], ["H", 0.3333, 0.5, 0.2604], ["H", 0.5, 0.8333, 0.2604], ["H", 0.6667, 0.6667, 0.2604], ["H", 0.6667, 0.1667, 0.2604], ["H", 0.8333, 0.5, 0.2604], ["H", 0.0, 0.8333, 0.2604], ["H", 1.0, 0.3333, 0.2604], ["O", 0.3777, 0.6284, 0.6419], ["Tb", 0.933, 0.9567, 0.7262], ["O", 0.0034, 0.9343, 0.8013], ["O", 0.4968, 0.597, 0.6993], ["O", 0.8832, 0.9622, 0.8642], ["N", 0.6341, 0.4656, 0.9042], ["O", 0.6677, 0.4674, 0.6892], ["Tb", 0.9934, 0.3182, 0.9355], ["N", 0.3463, 0.2529, 0.7096], ["Tb", 0.0026, 0.3555, 0.6797], ["N", 0.1844, 0.8535, 0.6532], ["N", 0.8628, 0.6985, 0.963], ["P", 0.9925, 0.0954, 0.8796], ["O", 0.1472, 0.1143, 0.75], ["N", 0.4677, 0.5526, 0.8748], ["N", 0.0765, 0.1783, 0.7023], ["O", 0.5763, 0.7577, 0.8387], ["Tb", 0.7206, 0.9867, 0.9281], ["O", 0.5157, 0.9242, 0.7563], ["Tb", 0.3214, 0.0329, 0.8608], ["Tb", 0.6652, 0.562, 0.7846], ["O", 0.6743, 0.1374, 0.9038], ["Tb", 0.7177, 0.4371, 0.86], ["P", 0.4975, 0.4835, 0.9053], ["O", 0.3505, 0.7642, 0.8209], ["Tb", 0.3215, 0.3846, 0.7841], ["Tb", 0.2676, 0.3275, 0.853], ["O", 0.2314, 0.3659, 0.741], ["Tb", 0.3159, 0.8481, 0.9322], ["O", 0.0251, 0.9714, 0.961], ["N", 0.7114, 0.624, 0.8436], ["P", 0.4806, 0.2396, 0.8059], ["N", 0.2832, 0.1779, 0.6482], ["O", 0.8225, 0.1555, 0.9597], ["O", 0.4891, 0.013, 0.9576], ["O", 0.8991, 0.6763, 0.8041], ["O", 0.5344, 0.4799, 0.6458], ["O", 0.1556, 0.3265, 0.8139], ["O", 0.2177, 0.5152, 0.6953], ["O", 0.4686, 0.0897, 0.8036], ["Tb", 0.5501, 0.9373, 0.8089], ["Tb", 0.9364, 0.2675, 0.8196], ["P", 0.9473, 0.8001, 0.7817], ["O", 0.9819, 0.4847, 0.9596], ["O", 0.972, 0.4503, 0.7964], ["O", 0.14, 0.0977, 0.877], ["Tb", 0.9421, 0.8104, 0.8462], ["N", 0.4772, 0.5562, 0.9334], ["P", 0.6691, 0.4707, 0.6559], ["O", 0.3626, 0.3277, 0.9029], ["O", 0.1911, 0.7097, 0.8924], ["O", 0.4216, 0.8303, 0.7063], ["O", 0.4614, 0.503, 0.8226], ["O", 0.9549, 0.6152, 0.8641], ["P", 0.6283, 0.1324, 0.8715], ["Tb", 0.5571, 0.3143, 0.7282], ["O", 0.7348, 0.4601, 0.7543], ["O", 0.1465, 0.3286, 0.6461], ["Tb", 0.4025, 0.7398, 0.8675], ["Tb", 0.9425, 0.4886, 0.7517], ["O", 0.7523, 0.9718, 0.7143], ["P", 0.5656, 0.6144, 0.8452], ["O", 0.8823, 0.3141, 0.7241], ["Tb", 0.9883, 0.7054, 0.6735], ["O", 0.0052, 0.8156, 0.9177], ["N", 0.7916, 0.6219, 0.6464], ["O", 0.3511, 0.1864, 0.9598], ["N", 0.1998, 0.658, 0.758], ["P", 0.0638, 0.5821, 0.8783], ["O", 0.76, 0.2347, 0.8536], ["Tb", 0.2661, 0.6918, 0.6672], ["O", 0.7718, 0.1019, 0.7914], ["Tb", 0.6839, 0.72, 0.6774], ["N", 0.6321, 0.8069, 0.9587], ["N", 0.4879, 0.7984, 0.9135], ["O", 0.92, 0.8665, 0.685], ["Tb", 0.1386, 0.6705, 0.8093], ["N", 0.5522, 0.1019, 0.7159], ["O", 0.4884, 0.5764, 0.766], ["P", 0.4466, 0.949, 0.7288], ["N", 0.8612, 0.1584, 0.6516], ["O", 0.1609, 0.8652, 0.8355], ["O", 0.6606, 0.3372, 0.6442], ["O", 0.5464, 0.2162, 0.8741], ["N", 0.4473, 0.2748, 0.7742], ["Tb", 0.3483, 0.0591, 0.6733], ["N", 0.9609, 0.1109, 0.9122], ["Tb", 0.1865, 0.1458, 0.9292], ["Tb", 0.045, 0.0961, 0.6581], ["O", 0.9743, 0.4697, 0.901], ["O", 0.1288, 0.5353, 0.8545], ["O", 0.3527, 0.6779, 0.9592], ["O", 0.6682, 0.8524, 0.6472], ["O", 0.6752, 0.3517, 0.9599], ["Tb", 0.237, 0.0356, 0.7841], ["N", 0.8311, 0.7763, 0.7597], ["O", 0.625, 0.3555, 0.8166], ["O", 0.4924, 0.0104, 0.6477], ["O", 0.1514, 0.299, 0.9581], ["N", 0.524, 0.9837, 0.8585], ["Tb", 0.7405, 0.1139, 0.7447], ["N", 0.0937, 0.8121, 0.7706], ["O", 0.1389, 0.8257, 0.9623], ["N", 0.3459, 0.2041, 0.8264], ["O", 0.3219, 0.0257, 0.9091], ["N", 0.0279, 0.538, 0.6534], ["N", 0.2948, 0.93, 0.7366], ["P", 0.4929, 0.7065, 0.9404], ["Tb", 0.6639, 0.0205, 0.6729], ["Tb", 0.3383, 0.4114, 0.6723], ["O", 0.0576, 0.7015, 0.7196], ["P", 0.2063, 0.2295, 0.7243], ["O", 0.0263, 0.2297, 0.8623], ["Tb", 0.5153, 0.205, 0.9294], ["P", 0.1689, 0.7715, 0.7448], ["Tb", 0.8275, 0.5255, 0.9348], ["Tb", 0.3713, 0.6156, 0.7324], ["P", 0.9996, 0.8241, 0.9502]]}, "structure_after_r2scan": {"lattice_angstrom": [[9.567, 5.524, 0.0], [-9.567, 5.524, 0.0], [0.0, 0.0, 46.274]], "sites_fractional": [["Ga", 0.0055, 0.5079, 0.6123], ["Ga", 0.1759, 0.8386, 0.6108], ["Ga", 0.9969, 0.9959, 0.5956], ["Ga", 0.1625, 0.3374, 0.6067], ["Ga", 0.3396, 0.6623, 0.6049], ["Ga", 0.3275, 0.1707, 0.61], ["Ga", 0.501, 0.4985, 0.6034], ["Ga", 0.6642, 0.8343, 0.6083], ["Ga", 0.4985, 0.0034, 0.607], ["Ga", 0.6682, 0.3327, 0.6044], ["Ga", 0.8272, 0.6625, 0.6063], ["Ga", 0.8415, 0.1729, 0.6112], ["N", 0.1726, 0.6709, 0.594], ["N", 0.333, 0.006, 0.5934], ["N", 0.1619, 0.1686, 0.5919], ["N", 0.3329, 0.4928, 0.591], ["N", 0.5022, 0.8375, 0.5928], ["N", 0.4985, 0.3299, 0.5921], ["N", 0.6649, 0.6702, 0.5922], ["N", 0.8302, 0.9999, 0.5927], ["N", 0.6712, 0.1667, 0.5938], ["N", 0.8365, 0.5014, 0.5928], ["N", 0.0004, 0.8284, 0.5937], ["N", 0.9987, 0.3398, 0.5935], ["Ga", 0.1664, 0.6665, 0.5518], ["Ga", 0.333, 0.0007, 0.5514], ["Ga", 0.1697, 0.1704, 0.5495], ["Ga", 0.3328, 0.4988, 0.5495], ["Ga", 0.5001, 0.8343, 0.5507], ["Ga", 0.4994, 0.3318, 0.5502], ["Ga", 0.6666, 0.6679, 0.5502], ["Ga", 0.8294, 0.0006, 0.5499], ["Ga", 0.6676, 0.1662, 0.5512], ["Ga", 0.8352, 0.4997, 0.5509], ["Ga", 0.0008, 0.8292, 0.5499], ["Ga", 0.999, 0.3348, 0.5516], ["N", 0.0, 0.5, 0.5364], ["N", 0.1667, 0.8333, 0.5364], ["N", 0.0, 0.0, 0.5364], ["N", 0.1667, 0.3333, 0.5364], ["N", 0.3333, 0.6667, 0.5364], ["N", 0.3333, 0.1667, 0.5364], ["N", 0.5, 0.5, 0.5364], ["N", 0.6667, 0.8333, 0.5364], ["N", 0.5, 0.0, 0.5364], ["N", 0.6667, 0.3333, 0.5364], ["N", 0.8333, 0.6667, 0.5364], ["N", 0.8333, 0.1667, 0.5364], ["Ga", 0.0, 0.5, 0.4941], ["Ga", 0.1667, 0.8333, 0.4941], ["Ga", 0.0, 0.0, 0.4941], ["Ga", 0.1667, 0.3333, 0.4941], ["Ga", 0.3333, 0.6667, 0.4941], ["Ga", 0.3333, 0.1667, 0.4941], ["Ga", 0.5, 0.5, 0.4941], ["Ga", 0.6667, 0.8333, 0.4941], ["Ga", 0.5, 0.0, 0.4941], ["Ga", 0.6667, 0.3333, 0.4941], ["Ga", 0.8333, 0.6667, 0.4941], ["Ga", 0.8333, 0.1667, 0.4941], ["N", 0.1667, 0.6667, 0.4802], ["N", 0.3333, 1.0, 0.4802], ["N", 0.1667, 0.1667, 0.4802], ["N", 0.3333, 0.5, 0.4802], ["N", 0.5, 0.8333, 0.4802], ["N", 0.5, 0.3333, 0.4802], ["N", 0.6667, 0.6667, 0.4802], ["N", 0.8333, 1.0, 0.4802], ["N", 0.6667, 0.1667, 0.4802], ["N", 0.8333, 0.5, 0.4802], ["N", 0.0, 0.8333, 0.4802], ["N", 1.0, 0.3333, 0.4802], ["Ga", 0.1667, 0.6667, 0.438], ["Ga", 0.3333, 1.0, 0.438], ["Ga", 0.1667, 0.1667, 0.438], ["Ga", 0.3333, 0.5, 0.438], ["Ga", 0.5, 0.8333, 0.438], ["Ga", 0.5, 0.3333, 0.438], ["Ga", 0.6667, 0.6667, 0.438], ["Ga", 0.8333, 1.0, 0.438], ["Ga", 0.6667, 0.1667, 0.438], ["Ga", 0.8333, 0.5, 0.438], ["Ga", 0.0, 0.8333, 0.438], ["Ga", 1.0, 0.3333, 0.438], ["N", 0.0, 0.5, 0.4241], ["N", 0.1667, 0.8333, 0.4241], ["N", 0.0, 0.0, 0.4241], ["N", 0.1667, 0.3333, 0.4241], ["N", 0.3333, 0.6667, 0.4241], ["N", 0.3333, 0.1667, 0.4241], ["N", 0.5, 0.5, 0.4241], ["N", 0.6667, 0.8333, 0.4241], ["N", 0.5, 0.0, 0.4241], ["N", 0.6667, 0.3333, 0.4241], ["N", 0.8333, 0.6667, 0.4241], ["N", 0.8333, 0.1667, 0.4241], ["Ga", 0.0, 0.5, 0.3818], ["Ga", 0.1667, 0.8333, 0.3818], ["Ga", 0.0, 0.0, 0.3818], ["Ga", 0.1667, 0.3333, 0.3818], ["Ga", 0.3333, 0.6667, 0.3818], ["Ga", 0.3333, 0.1667, 0.3818], ["Ga", 0.5, 0.5, 0.3818], ["Ga", 0.6667, 0.8333, 0.3818], ["Ga", 0.5, 0.0, 0.3818], ["Ga", 0.6667, 0.3333, 0.3818], ["Ga", 0.8333, 0.6667, 0.3818], ["Ga", 0.8333, 0.1667, 0.3818], ["N", 0.1667, 0.6667, 0.368], ["N", 0.3333, 1.0, 0.368], ["N", 0.1667, 0.1667, 0.368], ["N", 0.3333, 0.5, 0.368], ["N", 0.5, 0.8333, 0.368], ["N", 0.5, 0.3333, 0.368], ["N", 0.6667, 0.6667, 0.368], ["N", 0.8333, 1.0, 0.368], ["N", 0.6667, 0.1667, 0.368], ["N", 0.8333, 0.5, 0.368], ["N", 0.0, 0.8333, 0.368], ["N", 1.0, 0.3333, 0.368], ["H", 0.3333, 1.0, 0.346], ["H", 0.1667, 0.1667, 0.346], ["H", 0.3333, 0.5, 0.346], ["H", 0.5, 0.8333, 0.346], ["H", 0.6667, 0.6667, 0.346], ["H", 0.6667, 0.1667, 0.346], ["H", 0.8333, 0.5, 0.346], ["H", 0.0, 0.8333, 0.346], ["H", 1.0, 0.3333, 0.346], ["Ga", 0.9986, 0.4963, 0.9981], ["Ga", 0.1657, 0.8326, 0.0041], ["Ga", 0.001, 0.9993, 0.0031], ["Ga", 0.1636, 0.3261, 0.9958], ["Ga", 0.3364, 0.6685, 0.0], ["Ga", 0.3335, 0.165, 0.9975], ["Ga", 0.5004, 0.4988, 0.004], ["Ga", 0.662, 0.8295, 0.9983], ["Ga", 0.5035, 0.0038, 0.9968], ["Ga", 0.669, 0.3344, 0.999], ["Ga", 0.8366, 0.6696, 0.0013], ["Ga", 0.8329, 0.1665, 0.9991], ["N", 0.1666, 0.6632, 0.0132], ["N", 0.3361, 0.0012, 0.0132], ["N", 0.1696, 0.1676, 0.0134], ["N", 0.3307, 0.4961, 0.012], ["N", 0.4994, 0.8365, 0.0138], ["N", 0.4995, 0.3316, 0.0132], ["N", 0.6664, 0.6652, 0.014], ["N", 0.8309, 0.9967, 0.013], ["N", 0.6668, 0.1676, 0.0132], ["N", 0.8349, 0.5006, 0.0137], ["N", 0.0006, 0.8338, 0.0167], ["N", 0.0026, 0.332, 0.0128], ["Ga", 0.1661, 0.665, 0.0559], ["Ga", 0.3354, 0.0013, 0.0556], ["Ga", 0.1681, 0.168, 0.0556], ["Ga", 0.3313, 0.4988, 0.0557], ["Ga", 0.5002, 0.835, 0.0555], ["Ga", 0.5, 0.3319, 0.056], ["Ga", 0.6675, 0.6676, 0.0565], ["Ga", 0.8322, 0.9996, 0.0556], ["Ga", 0.6663, 0.1662, 0.0554], ["Ga", 0.8338, 0.4997, 0.0557], ["Ga", 0.9998, 0.8333, 0.0577], ["Ga", 0.0006, 0.3331, 0.0551], ["N", 0.0, 0.5, 0.07], ["N", 0.1667, 0.8333, 0.07], ["N", 0.0, 0.0, 0.07], ["N", 0.1667, 0.3333, 0.07], ["N", 0.3333, 0.6667, 0.07], ["N", 0.3333, 0.1667, 0.07], ["N", 0.5, 0.5, 0.07], ["N", 0.6667, 0.8333, 0.07], ["N", 0.5, 0.0, 0.07], ["N", 0.6667, 0.3333, 0.07], ["N", 0.8333, 0.6667, 0.07], ["N", 0.8333, 0.1667, 0.07], ["Ga", 0.0, 0.5, 0.1123], ["Ga", 0.1667, 0.8333, 0.1123], ["Ga", 0.0, 0.0, 0.1123], ["Ga", 0.1667, 0.3333, 0.1123], ["Ga", 0.3333, 0.6667, 0.1123], ["Ga", 0.3333, 0.1667, 0.1123], ["Ga", 0.5, 0.5, 0.1123], ["Ga", 0.6667, 0.8333, 0.1123], ["Ga", 0.5, 0.0, 0.1123], ["Ga", 0.6667, 0.3333, 0.1123], ["Ga", 0.8333, 0.6667, 0.1123], ["Ga", 0.8333, 0.1667, 0.1123], ["N", 0.1667, 0.6667, 0.1261], ["N", 0.3333, 1.0, 0.1261], ["N", 0.1667, 0.1667, 0.1261], ["N", 0.3333, 0.5, 0.1261], ["N", 0.5, 0.8333, 0.1261], ["N", 0.5, 0.3333, 0.1261], ["N", 0.6667, 0.6667, 0.1261], ["N", 0.8333, 1.0, 0.1261], ["N", 0.6667, 0.1667, 0.1261], ["N", 0.8333, 0.5, 0.1261], ["N", 0.0, 0.8333, 0.1261], ["N", 1.0, 0.3333, 0.1261], ["Ga", 0.1667, 0.6667, 0.1684], ["Ga", 0.3333, 1.0, 0.1684], ["Ga", 0.1667, 0.1667, 0.1684], ["Ga", 0.3333, 0.5, 0.1684], ["Ga", 0.5, 0.8333, 0.1684], ["Ga", 0.5, 0.3333, 0.1684], ["Ga", 0.6667, 0.6667, 0.1684], ["Ga", 0.8333, 1.0, 0.1684], ["Ga", 0.6667, 0.1667, 0.1684], ["Ga", 0.8333, 0.5, 0.1684], ["Ga", 0.0, 0.8333, 0.1684], ["Ga", 1.0, 0.3333, 0.1684], ["N", 0.0, 0.5, 0.1822], ["N", 0.1667, 0.8333, 0.1822], ["N", 0.0, 0.0, 0.1822], ["N", 0.1667, 0.3333, 0.1822], ["N", 0.3333, 0.6667, 0.1822], ["N", 0.3333, 0.1667, 0.1822], ["N", 0.5, 0.5, 0.1822], ["N", 0.6667, 0.8333, 0.1822], ["N", 0.5, 0.0, 0.1822], ["N", 0.6667, 0.3333, 0.1822], ["N", 0.8333, 0.6667, 0.1822], ["N", 0.8333, 0.1667, 0.1822], ["Ga", 0.0, 0.5, 0.2245], ["Ga", 0.1667, 0.8333, 0.2245], ["Ga", 0.0, 0.0, 0.2245], ["Ga", 0.1667, 0.3333, 0.2245], ["Ga", 0.3333, 0.6667, 0.2245], ["Ga", 0.3333, 0.1667, 0.2245], ["Ga", 0.5, 0.5, 0.2245], ["Ga", 0.6667, 0.8333, 0.2245], ["Ga", 0.5, 0.0, 0.2245], ["Ga", 0.6667, 0.3333, 0.2245], ["Ga", 0.8333, 0.6667, 0.2245], ["Ga", 0.8333, 0.1667, 0.2245], ["N", 0.1667, 0.6667, 0.2383], ["N", 0.3333, 1.0, 0.2383], ["N", 0.1667, 0.1667, 0.2383], ["N", 0.3333, 0.5, 0.2383], ["N", 0.5, 0.8333, 0.2383], ["N", 0.5, 0.3333, 0.2383], ["N", 0.6667, 0.6667, 0.2383], ["N", 0.8333, 1.0, 0.2383], ["N", 0.6667, 0.1667, 0.2383], ["N", 0.8333, 0.5, 0.2383], ["N", 0.0, 0.8333, 0.2383], ["N", 1.0, 0.3333, 0.2383], ["H", 0.3333, 1.0, 0.2604], ["H", 0.1667, 0.1667, 0.2604], ["H", 0.3333, 0.5, 0.2604], ["H", 0.5, 0.8333, 0.2604], ["H", 0.6667, 0.6667, 0.2604], ["H", 0.6667, 0.1667, 0.2604], ["H", 0.8333, 0.5, 0.2604], ["H", 0.0, 0.8333, 0.2604], ["H", 1.0, 0.3333, 0.2604], ["O", 0.3728, 0.6319, 0.6421], ["Tb", 0.9525, 0.9682, 0.7285], ["O", 0.9845, 0.944, 0.7969], ["O", 0.493, 0.6229, 0.6998], ["O", 0.8971, 0.0267, 0.8533], ["N", 0.6403, 0.4762, 0.9035], ["O", 0.6577, 0.484, 0.6894], ["Tb", 0.9901, 0.3153, 0.9312], ["N", 0.3544, 0.2986, 0.7144], ["Tb", 0.9993, 0.3578, 0.6803], ["N", 0.1863, 0.852, 0.6518], ["N", 0.8684, 0.7039, 0.9613], ["P", 0.9905, 0.1178, 0.8786], ["O", 0.158, 0.1449, 0.7534], ["N", 0.4728, 0.5599, 0.8751], ["N", 0.079, 0.1886, 0.7039], ["O", 0.5568, 0.7483, 0.8353], ["Tb", 0.701, 0.9962, 0.9292], ["O", 0.5155, 0.9287, 0.7572], ["Tb", 0.3516, 0.018, 0.8542], ["Tb", 0.661, 0.5621, 0.7844], ["O", 0.6972, 0.1807, 0.9056], ["Tb", 0.7362, 0.4574, 0.8594], ["P", 0.5017, 0.4907, 0.9054], ["O", 0.3485, 0.8194, 0.8297], ["Tb", 0.3174, 0.3707, 0.784], ["Tb", 0.2795, 0.3271, 0.8544], ["O", 0.2073, 0.3816, 0.7444], ["Tb", 0.3173, 0.8626, 0.932], ["O", 0.025, 0.9775, 0.9632], ["N", 0.72, 0.6448, 0.8426], ["P", 0.4909, 0.2438, 0.8071], ["N", 0.2882, 0.1776, 0.6494], ["O", 0.8287, 0.1648, 0.9598], ["O", 0.5035, 0.0193, 0.9566], ["O", 0.9087, 0.6908, 0.8007], ["O", 0.5302, 0.4845, 0.6445], ["O", 0.16, 0.321, 0.8165], ["O", 0.2134, 0.5152, 0.6963], ["O", 0.4893, 0.0992, 0.8079], ["Tb", 0.5705, 0.9469, 0.8114], ["Tb", 0.9438, 0.2683, 0.8215], ["P", 0.9303, 0.8072, 0.778], ["O", 0.9833, 0.4804, 0.9586], ["O", 0.9762, 0.4539, 0.7987], ["O", 0.1262, 0.1, 0.8762], ["Tb", 0.9493, 0.8496, 0.8419], ["N", 0.4767, 0.5593, 0.9338], ["P", 0.666, 0.4852, 0.6562], ["O", 0.3728, 0.3307, 0.904], ["O", 0.1949, 0.7274, 0.8925], ["O", 0.4135, 0.8341, 0.7079], ["O", 0.4665, 0.4963, 0.8234], ["O", 0.9791, 0.6489, 0.8592], ["P", 0.6546, 0.1578, 0.8725], ["Tb", 0.5589, 0.3168, 0.7287], ["O", 0.7414, 0.4695, 0.753], ["O", 0.1504, 0.3319, 0.6466], ["Tb", 0.4057, 0.7417, 0.8694], ["Tb", 0.946, 0.4896, 0.7537], ["O", 0.7577, 0.9631, 0.7129], ["P", 0.5665, 0.6166, 0.8445], ["O", 0.8786, 0.3142, 0.7247], ["Tb", 0.9903, 0.7068, 0.673], ["O", 0.0349, 0.8594, 0.9191], ["N", 0.7907, 0.6355, 0.647], ["O", 0.3399, 0.1695, 0.9581], ["N", 0.1929, 0.6851, 0.7632], ["P", 0.0711, 0.6045, 0.8769], ["O", 0.7858, 0.2629, 0.855], ["Tb", 0.2662, 0.6948, 0.6693], ["O", 0.7767, 0.1096, 0.7916], ["Tb", 0.6982, 0.7399, 0.6842], ["N", 0.6292, 0.8096, 0.9592], ["N", 0.4814, 0.7998, 0.9148], ["O", 0.9453, 0.8827, 0.687], ["Tb", 0.1328, 0.6819, 0.8124], ["N", 0.5575, 0.1042, 0.7157], ["O", 0.4776, 0.5706, 0.7671], ["P", 0.4476, 0.9563, 0.7299], ["N", 0.8635, 0.1597, 0.6513], ["O", 0.1589, 0.8965, 0.827], ["O", 0.6634, 0.3523, 0.6454], ["O", 0.5593, 0.2273, 0.8714], ["N", 0.4582, 0.2719, 0.7748], ["Tb", 0.3489, 0.0498, 0.6729], ["N", 0.9343, 0.0914, 0.9105], ["Tb", 0.1721, 0.129, 0.9269], ["Tb", 0.0518, 0.1009, 0.6601], ["O", 0.9675, 0.4932, 0.8983], ["O", 0.1427, 0.5555, 0.8551], ["O", 0.3498, 0.6775, 0.9597], ["O", 0.673, 0.8494, 0.6485], ["O", 0.667, 0.3545, 0.9598], ["Tb", 0.2347, 0.0372, 0.785], ["N", 0.8015, 0.774, 0.7589], ["O", 0.6339, 0.3671, 0.8171], ["O", 0.4957, 0.0122, 0.6472], ["O", 0.1441, 0.2939, 0.9561], ["N", 0.5694, 0.0018, 0.8616], ["Tb", 0.7444, 0.1098, 0.7446], ["N", 0.0699, 0.8415, 0.7603], ["O", 0.1414, 0.8309, 0.9634], ["N", 0.3532, 0.2041, 0.8266], ["O", 0.3364, 0.0305, 0.9043], ["N", 0.0261, 0.538, 0.6528], ["N", 0.2984, 0.946, 0.737], ["P", 0.4894, 0.7082, 0.9413], ["Tb", 0.6675, 0.0211, 0.6729], ["Tb", 0.3447, 0.4284, 0.6735], ["O", 0.0829, 0.7035, 0.7163], ["P", 0.2051, 0.2558, 0.727], ["O", 0.0529, 0.2766, 0.871], ["Tb", 0.5124, 0.2226, 0.9253], ["P", 0.1655, 0.7882, 0.7439], ["Tb", 0.8268, 0.5217, 0.9352], ["Tb", 0.3645, 0.6211, 0.7349], ["P", 0.0067, 0.8356, 0.9511]]}, "definitions": "The barrier for holes is the channel's valence edge less the insulator's, and that for electrons is the insulator's conduction edge less the channel's. By our own rule, the glass's valence edge passes over one filled level for every 20 anions, which in oxides usually puts it 0.2 to 0.7 eV under the highest, and with nitrogen can put it further. Its conduction edge passes over up to as many empty levels that are spread over fewer than ten atoms.", "run_times": ["r²SCAN and HSE06 on the channel's crystal in our DFT code (4 atoms): 11 s on 16 vCPUs (Intel Xeon).", "melt, quench and vibrations of the glass with PET-MAD, 6 runs (103 atoms): 899 to 2,210 s each on 4 vCPUs (AMD EPYC, Intel Xeon).", "r²SCAN relaxation of the glass in our DFT code, 6 runs (103 atoms): 156 to 499 s each on 16 vCPUs (AMD EPYC, Intel Xeon).", "levels of the glass in our DFT code, once with HSE06 and twice with dielectric-dependent PBE0, 6 runs (103 atoms): 194 to 266 s each on 16 vCPUs (AMD EPYC).", "melt and quench of the insulator on the channel with PET-MAD, 10 runs (286 atoms): 1,397 to 1,764 s each on 16 vCPUs (AMD EPYC).", "r²SCAN relaxation of the stack in our DFT code, 10 runs (376 atoms): 423 to 1,496 s each on 16 vCPUs (AMD EPYC, Intel Xeon)."]}